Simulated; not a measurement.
{"fragment": "Al(iPr-amd)I", "formula": "AlC8H17N2I", "abbreviations": {"iPr-amd": "N,N'-diisopropylacetamidinate, C8H17N2"}, "face": "η₂-CuAl(001)", "about": "Part of a network of reactions for the thermal atomic layer deposition of CuAl on itself. The slab was cut from the crystal at rev-vdW-DF2's lattice (a = 12.064, b = 4.085, c = 6.914 Å), and is 11.3 Å thick, with its lowest 70% of atoms held and Al and Cu outermost. That cell is monoclinic, with β = 124.9°. In rev-vdW-DF2 it had the lowest surface energy of 43 endings of 6 low-index faces that aren't polar, each in its smallest cell, at chemical potentials midway between those of the film's equilibria with its two neighbouring solids. In rev-vdW-DF2's tests of this slab with Cl, CO and an adatom, a finer k-mesh than the energies' moved an energy of adsorption by up to 0.02 eV (1.6%), a wider cell (where the site was the same) by 0.01 eV (1.1%), and more held layers by 0.05 eV (3.6%), where the percentages are of those energies' mean size. The film is taken to be this form of the crystal, though it may grow in another, or be amorphous.", "method": "Plane-wave PAW DFT. rev-vdW-DF2 made the structures and vibrations, from starts that learned potentials proposed, and r²SCAN+rVV10, optB88-vdW and RPBE are single points on those structures. optB88-vdW is close kin to rev-vdW-DF2, so their agreement shows little, and RPBE has no dispersion, so it binds large fragments too weakly. A star marks what is adsorbed. Each fragment is alone in its cell on a clean face, where a film that grows is crowded and rough. Energies are electronic, with no zero-point energy unless they say so. The slab is Al72Cu66, with its lowest 96 atoms held, in a cell of 1.48 nm² by 30 Å, with a dipole correction. Its k-mesh is 2×2 shifted for structures and 3×3 shifted for energies, which are extrapolated from a Gaussian smearing of 0.2 eV. Each energy had a search for lower electronic states. rev-vdW-DF2's also tested for a magnet, and the other methods have spin only where it found one. Free molecules and solids were relaxed in rev-vdW-DF2 too, in cells and meshes of their own, and each method has one cutoff for them and the slab. Atoms count as bonded within 1.22 times the sum of their covalent radii plus 0.1 Å, and hollows of different stacking aren't told apart. Wavenumbers are with the slab held still, so by the reduced mass the stretch of a bond to one of its atoms is too low, by up to about half where that atom is much the lighter.", "search": "The learned potential PET-MAD relaxed 112 starts, which were made by docking it at random sites. It then tried 96 changes to the lowest. Another learned potential relaxed 144 more starts. DFT relaxed 4 of the proposed structures.", "known_errors": ["Against 9 binding energies of H, O and small molecules on Ru, Rh and Ir, derived from measurements, the mean absolute error was 0.33 eV (29% of the mean size) in rev-vdW-DF2, 0.49 (43%) in r²SCAN+rVV10, 0.33 (29%) in optB88-vdW and 0.29 (25%) in RPBE. In rev-vdW-DF2, all of them were too strong. RPBE's error is mostly that of NH₃ and two alkanes, which it binds too weakly or not at all. In rev-vdW-DF2, 7 differences between them of over 0.2 eV (0.61 on average) were 25% off, and 100% had the right sign. So rev-vdW-DF2 missed our pass mark (0.2 eV and 25%, with differences under 50% off and 85% right in sign). Trends between faces are barely tested. No measured case had a halogen, a precursor or a large ligand, or was on Mo or a compound.", "In all 26 whole reactions that were checked against tabulated enthalpies (of metal halides, carbonyls and RuO₄), all four methods put the way from the gaseous precursor to the film too far uphill, by a mean 1.6 to 1.9 eV a molecule (47% to 57% of the mean size). Their spread doesn't show this error, and how it's shared among the steps is unknown.", "A random 75 early fragments were searched again, about three times as hard and from another seed. In rev-vdW-DF2 that found a state over 0.1 eV lower (3% of a mean formation energy) in 6 of them, by at most 0.8 eV. The larger ones among them had had about 50 to 65 starts on PET-MAD, where later ones have 112."], "first_starts_that_became_something_else_on_PET-MAD": {"Al(iPr-amd)* + I*": 9}, "formation_energy_eV": {"reaction": "Al(solid) + 8 CH4(g) + 2 NH3(g) + HI(g) → Al(iPr-amd)I* + 11 H2(g)", "rev-vdW-DF2": 2.69, "r²SCAN+rVV10": 3.42, "optB88-vdW": 2.19, "RPBE": 6.64, "range": "4.45 eV, 119% of their mean size (1.23 eV without RPBE)", "signs": "agree"}, "in_rev-vdW-DF2": {"bonded": "Al to 2 Al and 1 Cu; C to 1 Al; N to 1 Al (×2)", "bonds_to_the_slab_Å": {"Al1–Cu(s)": [2.36], "Al1–Al(s)": [2.86, 2.86], "C6–Al(s)": [2.11], "N7–Al(s)": [2.03], "N18–Al(s)": [2.03]}, "own_bonds_Å": {"Al1–C6": 2.51, "C2–C6": 1.52, "Al1–N7": 1.96, "C6–N7": 1.58, "N7–C8": 1.51, "C8–C10": 1.53, "C8–C14": 1.53, "Al1–N18": 1.96, "C6–N18": 1.58, "N18–C19": 1.51, "C19–C21": 1.53, "C19–C25": 1.53, "Al1–I29": 2.56}, "bader_charge_e": -1.12, "bader_charges_e": {"Al1": 2.08, "C2": 0.02, "C6": -0.11, "N7": -1.46, "C8": 0.32, "C10": 0.0, "C14": -0.01, "N18": -1.46, "C19": 0.32, "C21": 0.0, "C25": -0.01, "I29": -0.73}, "work_function_eV": {"clean": 4.1, "with_it": 3.84}, "d_band_centre_of_the_bonded_atoms_when_clean_eV": -3.42, "largest_move_of_a_slab_atom_Å": 0.53, "poses_and_their_eV_above_it_on_the_structures_mesh": [["Al to 2 Al and 1 Cu; C to 1 Al; N to 1 Al (×2)", 0.0], ["Al to 2 Al and 1 Cu; C to 1 Al; N to 1 Al (×2)", 0.16], ["Al to 2 Al and 1 Cu; N to 1 Al; I to 1 Al", 0.54], ["Al to 1 Al and 1 Cu; N to 1 Al", 0.61]], "structure_Å": "Al1 0.00 0.00 2.11; C2 -3.30 -1.11 3.19; H3 -4.20 -0.50 3.13; H4 -3.64 -2.15 3.14; H5 -2.85 -0.96 4.19; C6 -2.38 -0.80 2.01; N7 -1.84 0.68 2.08; C8 -2.40 1.58 3.14; H9 -2.44 1.01 4.08; C10 -3.81 2.10 2.83; H11 -3.75 2.88 2.05; H12 -4.24 2.58 3.73; H13 -4.50 1.33 2.49; C14 -1.49 2.78 3.38; H15 -0.47 2.49 3.69; H16 -1.92 3.41 4.17; H17 -1.41 3.41 2.47; N18 -1.05 -1.65 2.08; C19 -0.95 -2.71 3.14; H20 -1.32 -2.28 4.08; C21 -1.75 -3.98 2.83; H22 -2.77 -3.79 2.49; H23 -1.80 -4.62 3.73; H24 -1.23 -4.57 2.05; C25 0.51 -3.11 3.38; H26 0.55 -3.87 4.18; H27 1.13 -2.27 3.69; H28 0.95 -3.56 2.47; I29 1.59 0.54 4.05; Cu(s) 0.62 0.21 -0.15; Al(s) -1.56 1.51 0.25; Al(s) -0.32 -2.14 0.25; Al(s) -3.46 -1.17 0.24"}, "run_times": ["a search for a fragment's poses with the learned potential PET-MAD (167 atoms): 1,777 s on 16 vCPUs (AMD EPYC).", "relaxations with a learned potential, and not DFT (167 atoms): 46 s on one shared H100.", "rev-vdW-DF2 relaxation of a slab, 5 runs (138 to 167 atoms): 83 to 700 s each on 16 vCPUs (AMD EPYC, Intel Xeon).", "rev-vdW-DF2 single point on a slab, with a search for lower electronic states, 2 runs (138 atoms): 58 to 892 s each on 16 vCPUs (AMD EPYC, Intel Xeon).", "r²SCAN+rVV10 single point on a slab, with a search for lower electronic states, 2 runs (138 to 167 atoms): 311 to 405 s each on 16 vCPUs (AMD EPYC, Intel Xeon).", "optB88-vdW single point on a slab, with a search for lower electronic states, 2 runs (138 to 167 atoms): 137 to 238 s each on 16 vCPUs (AMD EPYC, Intel Xeon).", "RPBE single point on a slab, with a search for lower electronic states, 2 runs (138 to 167 atoms): 130 to 166 s each on 16 vCPUs (Intel Xeon).", "a run of the DFT code that needed more memory (167 atoms): 770 s on 16 vCPUs (AMD EPYC).", "rev-vdW-DF2 single point on a slab, with a search for lower electronic states (167 atoms): 457 s on 32 vCPUs (AMD EPYC).", "rev-vdW-DF2 force constants of an adsorbate by finite differences in the DFT code, 5 runs (167 atoms): 1,132 to 4,019 s each on 16 vCPUs (AMD EPYC, Intel Xeon)."]}